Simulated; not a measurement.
{"formula": "Ba4CuGa4", "space_group": "P4_2/nmc", "property": "Bader charges", "method": {"name": "r²SCAN, with Bader's analysis of the density", "program": "our DFT code", "known_error": "In our tests on over 100 crystals, our DFT code's and VASP's mean charges of an element differed by 0.01 e in the median, and by about 0.3 e at most, in perchlorates, where our DFT code's match a calculation with all the electrons."}, "notes": ["A Bader charge is not an oxidation state: in a salt it's usually smaller, and in an alloy it also counts how the atoms share the space.", "Our own script averages the atoms' charges, and gives any maximum of the density on a bond between two like atoms of a non-metal or metalloid to those atoms.", "Electrons between the atoms, as in an electride, count as an atom's unless the density has a maximum there."], "caution": "The crystal's structure or ground state is in some doubt; see the notes after the results.", "values": {"mean_charges_e": {"Ba": 0.99, "Cu": -0.64, "Ga": -0.83}, "mean_basin_volumes_Å3": {"Ba": 33.8, "Cu": 19.8, "Ga": 33.3}}, "structure": {"origin_choice": 2, "cell": {"a": 9.515, "c": 6.37}, "sites": [["Ba", "8g", 0.25, 0.0465, 0.0859], ["Cu", "2a", 0.75, 0.25, 0.75], ["Ga", "8g", 0.25, 0.6019, 0.6051]], "relaxed_in": "r²SCAN", "starting_structure": "a calculated one from the Alexandria database"}, "ground_state": {"method": "r²SCAN", "program": "our DFT code", "energy_above_hull_meV_per_atom": 59, "magnetic_order": "ferromagnetic", "kind_of_order_is_decided_in_this_method": false}, "notes_on_the_results": {"notes": ["The remaining notes are on the crystal's structure and ground state.", "The magnetic order is undecided, since a rougher run with opposed spins, which are slight within the atomic spheres, ended near or below parallel spins and wasn't followed up. DFT often gives a metal weak moments that the real one lacks, so this one's may not be real."]}, "run_times": {"this_property": ["Our DFT code, r²SCAN single point with Bader charges (18 atoms, 160 k-points, spin-polarised): 62 s on 16 vCPUs (AMD EPYC)."]}}